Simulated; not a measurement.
{"formula": "PdPaI6", "space_group": "C2/m", "property": "Bader charges", "method": {"name": "r²SCAN+rVV10, with Bader's analysis of the density", "program": "our DFT code", "known_error": "In our tests on over 100 crystals, our DFT code's and VASP's mean charges of an element differed by 0.01 e in the median, and by about 0.3 e at most, in perchlorates, where our DFT code's match a calculation with all the electrons."}, "notes": ["Sites are numbered by element in the order of the structure's list, and are given only where an element's atoms differ by 0.05 e or more.", "A Bader charge is not an oxidation state: in a salt it's usually smaller, and in an alloy it also counts how the atoms share the space.", "Our own script averages the atoms' charges, and gives any maximum of the density on a bond between two like atoms of a non-metal or metalloid to those atoms.", "The values leave out spin–orbit coupling.", "The remaining notes are on the crystal's structure and ground state.", "Few compounds of Pa have been made, so a missing competing phase is likelier than usual.", "Without a U, the gap in r²SCAN+rVV10 of a compound with moments on an open d shell can be several times too narrow.", "r²SCAN+rVV10 can choose the wrong magnetic order, or give one to a crystal that really has none."], "caution": "The crystal's structure or ground state is in some doubt; see the notes after the results.", "values": {"mean_charges_e": {"Pd": 0.17, "Pa": 2.11, "I": -0.38}, "charges_of_unlike_sites_e": {"I1": -0.44, "I2": -0.35}, "mean_basin_volumes_Å3": {"Pd": 21.0, "Pa": 20.8, "I": 44.5}}, "structure": {"cell": {"a": 7.4, "b": 12.458, "c": 7.88, "beta": 121.78}, "sites": [["Pd", "2a", 0, 0, 0], ["Pa", "2c", 0, 0, 0.5], ["I", "4i", 0.4626, 0, 0.7323], ["I", "8j", 0.0045, 0.1669, 0.2351]], "relaxed_in": "r²SCAN+rVV10", "starting_structure": "a calculated one from the Alexandria database"}, "ground_state": {"method": "r²SCAN+rVV10", "program": "our DFT code", "energy_above_hull_meV_per_atom": 37, "magnetic_order": "antiferromagnetic"}, "notes_on_the_results": {"notes": ["The remaining notes are on the crystal's structure and ground state.", "The crystal's relaxation moved far from the starting structure.", "The ground state's band edges weren't searched for again with spin–orbit coupling, so its gap with that may be too wide."]}, "run_times": {"this_property": ["Our DFT code, r²SCAN+rVV10 single point with Bader charges (16 atoms, 60 k-points, spin-polarised): 2.9 min on 16 vCPUs (Intel Xeon)."]}}